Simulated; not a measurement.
{"material": "amorphous SiO₂/largely crystalline HfO₂ with an oxide layer of 50% Nb and 50% Zr", "family": "dipole layers between amorphous silica and largely crystalline hafnia", "design": {"dopant": "Nb", "codopant": "Zr", "share": 50}, "added_cations_1e14_per_cm2": {"Nb": 3.63, "Zr": 3.63}, "method": "Learned potentials made this structure. NEP89 quenched the two films, and PET-MAD relaxed them, and then, with every mass set to 25 u, melted the middle of the stack at 5000 K, held it at 3200 K for 4.5 ps, cooled it to 1400 K in 9 ps and then to 100 K, and relaxed it. r²SCAN at 500 eV (PAW, Γ point, dipole correction) then relaxed it for up to 12 steps, towards 0.12 eV/Å. Atoms tagged 0 stayed where the potentials put them, and those tagged 2 moved as one body. The undoped stacks' and crystalline oxides' values were calculated beforehand in the DFT code, with the same PAW files. A threshold shift is the vacuum step of a blank, which is the same stack with a layer of HfO₂, less this stack's.", "check_against_measurements": "This method missed its check: for six elements, differences between mean shifts were 0.32 V off, where 0.25 was allowed and predicting no change gives 0.44. That supports a large change's direction, and not its size. The other quantities are unchecked. No measured shift was compared for Nb. No measured shift was compared for Zr.", "limits": "There is no silicon channel, gate metal or fixed charge, and the layer was put at the interface by hand. The potentials have no explicit long-range electrostatics. PET-MAD's energies favour large dipoles more than r²SCAN's do, so it probably exaggerates differences between layers. The slab's free faces can set its gap. The melt's height is fixed by an assumed volume for each oxide, which the added thickness mostly repeats.", "note": "This is one small glass. Its step scatters from glass to glass by 0.6 to 1.2 V, depending on the layer, so only the mean of many is a prediction. A state's shares are as the DFT code divides it among the atoms, and another division would give other shares.", "zero_of_the_shifts": "The blank only adds HfO₂ to HfO₂, which should shift nothing, yet its vacuum step lies 0.26 ± 0.05 V from that of the stack with no layer, for an unknown cause. So the zero of these shifts is unsure by about that much, and those from the blank were mostly more negative than the measured ones. This layer's mean shift is negative from the blank and positive from the stack with no layer, so the calculation doesn't show which way it moves a threshold.", "threshold_shift_of_all_cells_V": {"mean": -0.132, "standard_error": 0.067, "cells": 126, "mean_from_the_stack_with_no_layer": 0.133}, "r2SCAN": {"vacuum_step_hafnia_less_silica_eV": -0.904, "slab_gap_eV": 3.637, "highest_filled_state_shares": {"Si": 0.0, "O": 0.95, "Hf": 0.03, "Zr": 0.0, "Nb": 0.02}, "lowest_empty_state_shares": {"Si": 0.0, "O": 0.31, "Hf": 0.03, "Zr": 0.04, "Nb": 0.62}, "threshold_shift_V": -0.624, "largest_force_left_eV_per_angstrom": 0.08, "dopants": {"Nb": {"effective_coordination_number": 4.45, "oxygen_bond_angstrom": 1.906, "share_of_its_oxygens_on_Si": 0.13, "share_of_its_oxygens_on_Hf": 0.4}, "Zr": {"effective_coordination_number": 4.83, "oxygen_bond_angstrom": 2.061, "share_of_its_oxygens_on_Si": 0.42, "share_of_its_oxygens_on_Hf": 0.32}}, "Si_O_Si_bridges": 43, "oxygens_on_one_Si": 10, "O_O_bonds": 0}, "structure_from_the_learned_potentials": {"cell_angstrom": [10.5, 10.5, 30.0], "elements": "Si O O O O O O O O O Si O Si O O Si Si Si O O O O Si O O O O O Si O O Si O O O Si Si O O O O O O O O Si O Si O O Si Si Si O Si Si Si Si O O Si O O Si O O O Si O O Si O O O Hf Hf Hf O O Hf Hf O O O O Hf O O O Hf O O Hf O O O Hf O O Hf Hf Hf O Hf O O O O Hf O Hf O O O Hf Hf O O O O Hf O Hf O Hf O O O O Hf O O O O O O O Hf O O O O Hf Hf O Zr O O O O O O O O Nb O Zr O O O O Nb O Nb O Zr O Zr Nb O", "tags": "10111111100010110000100100100100111111000100100010111111100011001100011121121111111122221112121212122121122122222111212221212212122211211121122211111111111111111111111111", "positions_angstrom": [[5.385, 6.141, 12.337], [1.604, 3.578, 8.862], [8.952, 1.596, 9.923], [2.592, 3.025, 11.336], [4.522, 6.374, 13.668], [8.502, 9.567, 9.87], [5.159, 2.455, 16.995], [4.352, 6.064, 11.062], [4.146, 1.249, 10.375], [5.848, 6.997, 9.225], [1.526, 3.075, 7.329], [8.261, 9.441, 5.598], [9.232, 2.077, 11.433], [1.726, 1.472, 7.264], [7.045, 7.951, 15.908], [9.4, 8.298, 10.363], [8.939, 3.014, 6.244], [4.393, 4.19, 7.271], [9.164, 0.213, 7.721], [5.529, 4.785, 6.213], [7.418, 9.767, 12.846], [5.599, 0.946, 6.426], [9.341, 0.075, 6.103], [9.555, 8.615, 11.941], [7.541, 5.536, 7.782], [2.897, 3.779, 6.665], [4.898, 9.552, 16.995], [0.413, 10.182, 5.841], [8.28, 0.438, 9.041], [7.51, 4.178, 16.316], [4.138, 5.215, 8.504], [7.196, 8.347, 6.23], [10.498, 3.09, 11.19], [9.742, 9.393, 14.365], [2.855, 9.523, 10.424], [10.18, 10.0, 15.842], [1.936, 8.576, 9.39], [6.658, 2.911, 14.319], [1.435, 9.415, 8.081], [3.192, 10.084, 6.193], [8.231, 4.339, 5.541], [9.546, 0.788, 12.42], [5.116, 2.912, 7.967], [6.744, 0.899, 8.756], [8.519, 6.99, 9.899], [7.1, 5.345, 6.223], [7.702, 2.66, 7.268], [7.386, 6.855, 8.726], [3.049, 7.414, 9.107], [7.171, 6.848, 5.542], [1.378, 3.7, 10.499], [4.328, 6.452, 9.488], [3.638, 1.88, 11.787], [6.278, 4.79, 12.44], [4.327, 10.217, 10.001], [6.127, 8.988, 12.237], [9.056, 9.796, 12.921], [1.708, 10.411, 6.825], [7.702, 8.119, 7.76], [9.097, 1.572, 5.452], [6.454, 3.202, 12.713], [9.738, 3.652, 14.523], [4.488, 10.1, 8.422], [6.295, 1.896, 7.565], [0.464, 8.101, 9.906], [9.156, 9.532, 17.055], [5.653, 8.899, 6.248], [4.717, 10.113, 6.813], [10.487, 3.394, 6.755], [10.276, 6.156, 12.605], [1.352, 6.146, 12.131], [5.572, 9.538, 10.79], [4.611, 6.042, 24.547], [9.169, 6.098, 17.524], [4.66, 5.885, 18.482], [6.05, 9.545, 23.021], [10.236, 2.374, 19.193], [3.716, 0.758, 18.851], [1.077, 9.524, 20.749], [7.537, 0.958, 20.45], [2.559, 7.83, 20.448], [3.273, 6.565, 16.92], [6.17, 2.553, 20.92], [2.817, 8.369, 14.922], [2.17, 6.044, 24.496], [0.8, 2.544, 23.016], [9.862, 9.544, 24.547], [4.935, 0.795, 22.73], [6.264, 6.12, 20.935], [4.834, 2.561, 19.097], [6.46, 9.521, 20.861], [10.184, 7.794, 22.733], [5.037, 9.781, 19.217], [4.936, 7.793, 22.734], [1.932, 5.225, 13.341], [10.186, 4.295, 22.731], [0.006, 9.554, 18.755], [2.17, 2.544, 24.489], [7.395, 0.648, 15.888], [8.716, 4.292, 24.124], [6.053, 2.544, 23.026], [7.306, 4.358, 20.467], [9.862, 6.043, 24.547], [7.467, 7.625, 20.136], [1.38, 7.844, 18.691], [4.936, 4.292, 22.733], [2.211, 0.791, 22.534], [6.257, 0.996, 18.935], [0.801, 6.044, 23.021], [2.17, 9.547, 24.494], [3.463, 4.291, 24.122], [7.421, 2.546, 24.503], [7.464, 4.289, 22.54], [8.632, 2.78, 20.351], [2.319, 4.287, 20.329], [10.354, 6.222, 19.171], [7.463, 0.799, 22.54], [3.476, 2.585, 20.62], [7.462, 7.793, 22.539], [4.611, 9.543, 24.545], [3.464, 0.792, 24.119], [6.003, 4.247, 18.966], [6.05, 6.042, 23.023], [5.501, 5.506, 16.496], [3.465, 7.792, 24.123], [7.42, 9.547, 24.494], [1.004, 2.479, 20.897], [2.213, 4.295, 22.535], [3.52, 5.996, 20.282], [8.715, 7.793, 24.123], [9.864, 2.542, 24.544], [10.184, 0.793, 22.729], [7.002, 9.085, 18.574], [1.07, 6.164, 20.867], [4.611, 2.541, 24.548], [3.643, 9.582, 20.746], [3.501, 4.141, 18.586], [2.372, 0.783, 20.426], [7.421, 6.045, 24.496], [9.22, 0.419, 19.591], [6.695, 6.655, 18.419], [2.213, 7.793, 22.539], [0.8, 9.544, 23.019], [8.716, 0.793, 24.124], [4.86, 9.211, 13.205], [8.68, 2.358, 15.736], [3.852, 3.996, 15.053], [7.839, 2.742, 11.99], [4.07, 7.978, 18.847], [5.041, 2.483, 12.377], [1.051, 9.492, 16.657], [0.659, 4.304, 19.058], [0.984, 5.976, 15.569], [6.409, 7.397, 12.118], [5.545, 3.685, 15.779], [10.213, 1.072, 15.584], [2.928, 8.502, 16.924], [8.582, 6.203, 14.932], [1.436, 5.313, 10.74], [1.076, 0.849, 18.805], [2.956, 0.713, 12.712], [6.886, 9.564, 16.744], [2.033, 7.621, 12.191], [10.184, 5.442, 14.38], [8.727, 5.762, 20.228], [3.061, 5.83, 14.917], [9.371, 8.082, 19.625], [2.945, 9.198, 13.079], [7.566, 6.09, 16.619], [9.247, 2.668, 17.547]]}, "structure_after_r2SCAN": {"cell_angstrom": [10.5, 10.5, 30.0], "elements": "Si O O O O O O O O O Si O Si O O Si Si Si O O O O Si O O O O O Si O O Si O O O Si Si O O O O O O O O Si O Si O O Si Si Si O Si Si Si Si O O Si O O Si O O O Si O O Si O O O Hf Hf Hf O O Hf Hf O O O O Hf O O O Hf O O Hf O O O Hf O O Hf Hf Hf O Hf O O O O Hf O Hf O O O Hf Hf O O O O Hf O Hf O Hf O O O O Hf O O O O O O O Hf O O O O Hf Hf O Zr O O O O O O O O Nb O Zr O O O O Nb O Nb O Zr O Zr Nb O", "tags": "10111111100010110000100100100100111111000100100010111111100011001100011121121111111122221112121212122121122122222111212221212212122211211121122211111111111111111111111111", "positions_angstrom": [[5.231, 6.289, 12.314], [1.604, 3.578, 8.862], [8.898, 1.648, 9.897], [2.531, 3.137, 11.328], [4.318, 6.558, 13.6], [8.473, 9.573, 9.858], [4.928, 2.935, 16.963], [4.237, 6.188, 11.02], [4.022, 1.31, 10.305], [5.848, 6.997, 9.225], [1.526, 3.075, 7.329], [8.261, 9.441, 5.598], [9.13, 2.209, 11.386], [1.726, 1.472, 7.264], [6.747, 8.382, 15.781], [9.377, 8.324, 10.385], [8.939, 3.014, 6.244], [4.393, 4.19, 7.271], [9.164, 0.213, 7.721], [5.529, 4.785, 6.213], [7.333, 9.897, 12.794], [5.599, 0.946, 6.426], [9.341, 0.075, 6.103], [9.535, 8.775, 11.933], [7.541, 5.536, 7.782], [2.897, 3.779, 6.665], [4.579, 10.011, 16.9], [0.413, 10.182, 5.841], [8.28, 0.438, 9.041], [7.242, 4.621, 16.204], [4.138, 5.215, 8.504], [7.196, 8.347, 6.23], [10.415, 3.19, 11.133], [9.601, 9.603, 14.336], [2.828, 9.53, 10.422], [9.931, 10.366, 15.752], [1.914, 8.578, 9.386], [6.463, 3.198, 14.287], [1.435, 9.415, 8.081], [3.192, 10.084, 6.193], [8.231, 4.339, 5.541], [9.437, 0.942, 12.38], [5.116, 2.912, 7.967], [6.744, 0.899, 8.756], [8.502, 7.01, 9.915], [7.1, 5.345, 6.223], [7.702, 2.66, 7.268], [7.386, 6.855, 8.726], [3.034, 7.446, 9.029], [7.171, 6.848, 5.542], [1.314, 3.778, 10.478], [4.307, 6.492, 9.442], [3.57, 1.972, 11.723], [6.119, 4.934, 12.369], [4.273, 10.272, 9.986], [6.032, 9.106, 12.247], [8.962, 9.954, 12.874], [1.708, 10.411, 6.825], [7.702, 8.119, 7.76], [9.097, 1.572, 5.452], [6.341, 3.36, 12.661], [9.459, 4.034, 14.405], [4.488, 10.1, 8.422], [6.295, 1.896, 7.565], [0.437, 8.122, 9.911], [8.887, 9.95, 16.966], [5.653, 8.899, 6.248], [4.717, 10.113, 6.813], [10.487, 3.394, 6.755], [10.099, 6.341, 12.436], [1.202, 6.244, 12.081], [5.522, 9.643, 10.786], [4.244, 6.61, 24.46], [8.857, 6.581, 17.444], [4.363, 6.386, 18.43], [5.683, 10.113, 22.933], [9.912, 2.92, 19.086], [3.396, 1.304, 18.783], [0.726, 10.073, 20.661], [7.211, 1.517, 20.368], [2.223, 8.36, 20.372], [2.981, 6.976, 16.89], [5.828, 3.113, 20.839], [2.611, 8.607, 14.855], [1.802, 6.612, 24.409], [0.432, 3.112, 22.928], [9.495, 10.111, 24.46], [4.568, 1.362, 22.642], [5.896, 6.681, 20.822], [4.507, 3.092, 19.055], [6.11, 10.076, 20.775], [9.817, 8.362, 22.645], [4.707, 10.316, 19.136], [4.569, 8.36, 22.646], [1.671, 5.37, 13.363], [9.818, 4.862, 22.644], [-0.32, 10.097, 18.694], [1.802, 3.112, 24.401], [7.088, 1.046, 15.819], [8.348, 4.86, 24.037], [5.686, 3.111, 22.938], [6.971, 4.924, 20.386], [9.495, 6.611, 24.46], [7.133, 8.17, 20.032], [1.055, 8.362, 18.614], [4.568, 4.86, 22.646], [1.844, 1.359, 22.446], [5.931, 1.521, 18.881], [0.434, 6.612, 22.934], [1.802, 10.115, 24.406], [3.096, 4.859, 24.034], [7.053, 3.114, 24.416], [7.096, 4.857, 22.453], [8.274, 3.343, 20.187], [1.975, 4.824, 20.247], [10.016, 6.767, 19.095], [7.096, 1.367, 22.453], [3.131, 3.122, 20.57], [7.095, 8.361, 22.452], [4.243, 10.11, 24.457], [3.096, 1.36, 24.032], [5.689, 4.768, 18.882], [5.682, 6.61, 22.936], [5.227, 5.94, 16.42], [3.097, 8.36, 24.035], [7.053, 10.115, 24.406], [0.65, 3.028, 20.808], [1.846, 4.863, 22.447], [3.176, 6.528, 20.21], [8.348, 8.361, 24.036], [9.496, 3.11, 24.457], [9.817, 1.361, 22.642], [6.673, 9.608, 18.494], [0.724, 6.718, 20.788], [4.244, 3.109, 24.46], [3.297, 10.121, 20.657], [3.181, 4.653, 18.536], [2.033, 1.33, 20.342], [7.053, 6.612, 24.408], [8.889, 0.966, 19.501], [6.4, 7.156, 18.313], [1.846, 8.361, 22.451], [0.433, 10.112, 22.932], [8.349, 1.361, 24.036], [4.77, 9.358, 13.208], [8.403, 2.748, 15.606], [3.57, 4.369, 15.068], [7.737, 2.891, 11.947], [3.742, 8.495, 18.771], [4.98, 2.56, 12.291], [0.823, 9.961, 16.557], [0.325, 4.852, 18.976], [0.71, 6.365, 15.488], [6.294, 7.515, 12.127], [5.296, 4.103, 15.699], [9.872, 1.417, 15.389], [2.64, 8.923, 16.868], [8.331, 6.595, 14.821], [1.354, 5.39, 10.705], [0.756, 1.389, 18.716], [2.877, 0.823, 12.648], [6.564, 9.984, 16.64], [1.937, 7.695, 12.171], [9.929, 5.809, 14.276], [8.387, 6.325, 20.157], [2.776, 6.198, 14.885], [9.041, 8.624, 19.536], [2.848, 9.321, 13.002], [7.276, 6.536, 16.506], [9.015, 3.116, 17.386]]}, "run_times": ["melt and quench of 2 cells with the learned potential PET-MAD, 64 runs (170 atoms): 2,002 to 7,638 s each on 4 vCPUs (AMD EPYC, Intel Xeon).", "r²SCAN relaxation, 128 runs (170 atoms): 120 to 1,322 s each on 16 vCPUs (AMD EPYC, Intel Xeon).", "HSE06 single point, 4 runs (170 atoms): 693 to 792 s each on 16 vCPUs (AMD EPYC)."]}